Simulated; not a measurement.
{"material": "amorphous Hf₅₂Mg₄₈ oxide", "family": "amorphous high-κ oxides", "design": {"base": "Hf", "second": "Mg", "second_percent": 48, "third": null, "third_percent": 0, "fourth": null, "fourth_percent": 0, "nitrogen": 0}, "nominal_atomic_percent": {"Hf": 20.63, "Mg": 19.05, "O": 60.32}, "method": "One cell of this glass, which learned potentials quenched from the melt and DFT then relaxed. One cell's values scatter about the glass's. Springs kept the hot anions from pairing. So fast a quench leaves more disorder than a real glass has, and the composition may really crystallise or unmix. VASP then calculated the cells in r²SCAN+rVV10 at one k-point, without spin. A cell counts as relaxed if no force is over 0.15 eV/Å. A learned potential proposes how the ions follow a strain or a field, and directions in which it slides are pinned. That can leave one cell's modulus a fifth too high. The moduli are Voigt's averages, an upper bound. Neighbours are counted within 1.32 times the cation's usual distance to its three nearest anions, and their means are over the cations. The mean bond length averages each kind of bond's median. The formation energy is from the elements' crystals and molecules, whose runs had their own cutoff and k-meshes, with no correction. The electrons' responses are plain r²SCAN's. The spectrum is of independent electrons on a finer mesh, with the empty bands raised by HSE06's shift. Tauc's line is fitted where α is 30,000 to 200,000 per cm, and no gap is given where it ends well below the cells' lowest transitions. The index is at 633 nm, from ε∞ in a finite field, with that spectrum's dispersion.", "check_against_measurements": {"summary": "Against measurements on dense films and bulk glasses of oxides and oxynitrides, this method's mean error, and its root-mean-square error in a change, were: density 1% low and 5% (45 cases); Young's modulus 18% low and 21% (29 cases); index 1% high and 3% (34 cases); dielectric constant κ 3% low and 37% (76 cases); Tauc gap 13% low and 23% (31 cases, and 1 with no value). Over amorphous materials of all sorts, they were 1% high and 2% for 50 bond lengths, and 1% high and 13% for 53 coordination numbers. No formation energy or thermal conductivity was compared.", "properties": {"density": {"bar": "met", "least_change_taken_as_resolved": "12%"}, "Young's modulus": {"bar": "missed, with an error in a change of 21% (23% among films), against a bar of 11% and 64% for predicting no change", "least_change_taken_as_resolved": "26%"}, "refractive index": {"bar": "missed, with an error in a change of 4.1% among films, against a bar of 3.5% and 19% for predicting no change", "least_change_taken_as_resolved": "7%"}, "dielectric constant κ": {"bar": "missed, with an error in a change of 37% (45% among films), against a bar of 15% and 90% for predicting no change", "least_change_taken_as_resolved": "57%"}, "Tauc gap": {"bar": "missed, with an error in a change of 23%, against a bar of 9% and 39% for predicting no change", "least_change_taken_as_resolved": "26%"}, "mean bond length": {"bar": "missed, with an error in a change of 2.7% among films, against a bar of 2% and 22% for predicting no change", "least_change_taken_as_resolved": "4%"}, "mean coordination number": {"bar": "missed, with an error in a change of 13% (15% among films), against a bar of 10% and 69% for predicting no change", "least_change_taken_as_resolved": "17%"}}}, "atoms_in_the_cell": {"Hf": 21, "Mg": 19, "O": 61}, "density_g_per_cm3": 7.315, "youngs_modulus_gpa": 137.699, "mean_coordination": 5.85, "mean_bond_length_angstrom": 2.083, "formation_energy_ev_per_atom": -3.404, "bulk_modulus_gpa": 100.805, "shear_modulus_gpa": 54.113, "failures": [], "structure_from_the_learned_potential": {"cubic_cell_side_angstrom": 10.578, "positions_angstrom": {"Hf": [[0.749, 5.294, 3.824], [6.015, 10.27, 3.42], [1.889, 9.413, 1.594], [4.155, 0.228, 6.63], [9.375, 0.758, 3.652], [4.774, 2.901, 8.676], [10.552, 5.373, 9.575], [7.886, 8.882, 6.179], [5.504, 5.934, 5.209], [10.428, 8.318, 4.086], [5.458, 6.786, 8.189], [2.702, 5.426, 8.168], [7.641, 10.204, 9.152], [4.713, 9.13, 10.18], [10.355, 6.218, 6.665], [8.214, 7.222, 9.964], [0.854, 3.343, 1.334], [8.32, 5.51, 2.296], [1.797, 0.71, 9.219], [5.324, 7.289, 2.358], [3.563, 1.569, 1.333]], "Mg": [[7.078, 1.661, 6.266], [6.423, 2.911, 3.352], [1.044, 0.168, 6.272], [8.068, 8.986, 1.939], [2.756, 8.324, 7.545], [9.259, 3.113, 5.403], [0.14, 8.652, 9.05], [1.879, 1.857, 3.946], [3.085, 8.03, 4.545], [9.622, 2.28, 8.486], [3.564, 4.631, 3.063], [6.502, 1.539, 0.79], [8.348, 3.362, 0.115], [5.754, 4.572, 0.173], [4.021, 3.113, 5.68], [3.013, 6.237, 0.598], [1.483, 3.04, 6.534], [7.513, 4.469, 8.019], [9.648, 0.272, 0.801]], "O": [[6.047, 5.093, 6.924], [3.821, 6.588, 6.787], [9.972, 4.217, 2.61], [5.12, 4.003, 4.366], [7.89, 2.045, 4.439], [1.396, 9.716, 8.017], [8.833, 5.331, 0.317], [6.751, 6.148, 3.634], [3.489, 8.087, 1.23], [1.947, 2.138, 0.106], [8.656, 1.253, 9.914], [4.458, 4.889, 9.131], [6.454, 8.334, 9.316], [2.637, 2.91, 2.455], [3.996, 6.39, 3.913], [8.572, 9.221, 0.09], [3.214, 3.69, 7.349], [3.244, 10.438, 0.167], [5.664, 0.26, 5.285], [6.36, 7.632, 6.409], [1.655, 8.293, 3.209], [10.082, 10.004, 5.203], [8.817, 8.588, 8.182], [4.903, 8.673, 3.822], [0.698, 1.636, 7.774], [1.185, 7.011, 7.998], [4.424, 9.384, 8.067], [1.782, 5.233, 2.081], [5.857, 9.161, 1.528], [2.071, 4.043, 4.719], [0.703, 10.035, 10.566], [0.76, 4.58, 7.657], [7.827, 0.529, 2.112], [10.465, 1.679, 2.093], [5.936, 0.264, 9.97], [1.892, 5.126, 10.05], [10.057, 9.624, 2.496], [2.761, 1.521, 5.691], [9.209, 7.524, 5.649], [0.114, 1.889, 4.857], [2.821, 9.448, 5.861], [2.494, 0.322, 2.688], [4.66, 5.566, 1.472], [1.09, 6.875, 5.138], [3.771, 7.314, 9.363], [10.239, 3.404, 10.161], [7.175, 3.713, 1.702], [7.64, 0.057, 7.182], [7.373, 7.132, 1.389], [9.919, 4.856, 5.275], [5.342, 2.163, 6.891], [5.307, 1.421, 2.512], [7.782, 9.399, 4.082], [4.754, 2.685, 0.206], [10.3, 7.222, 10.283], [6.743, 5.887, 9.449], [6.765, 3.252, 9.431], [9.036, 5.834, 8.224], [3.532, 1.254, 8.425], [8.43, 2.949, 7.12], [9.72, 6.758, 3.046]]}}, "structure_relaxed_by_dft": {"cubic_cell_side_angstrom": 10.559, "positions_angstrom": {"Hf": [[0.76, 5.324, 3.812], [6.053, 10.234, 3.422], [1.836, 9.4, 1.599], [4.187, 0.195, 6.629], [9.415, 0.833, 3.61], [4.775, 2.878, 8.651], [10.507, 5.375, 9.526], [7.786, 8.914, 6.151], [5.482, 5.919, 5.206], [10.404, 8.344, 4.081], [5.419, 6.769, 8.19], [2.68, 5.382, 8.162], [7.611, 10.171, 9.161], [4.69, 9.106, 10.191], [10.315, 6.246, 6.64], [8.183, 7.209, 9.945], [0.892, 3.399, 1.275], [8.316, 5.498, 2.293], [1.795, 0.711, 9.199], [5.317, 7.266, 2.358], [3.552, 1.553, 1.332]], "Mg": [[7.095, 1.664, 6.272], [6.394, 2.917, 3.346], [1.12, 0.129, 6.261], [8.101, 8.94, 1.958], [2.745, 8.283, 7.538], [9.203, 3.178, 5.363], [0.12, 8.646, 9.037], [1.879, 1.892, 3.93], [3.082, 8.017, 4.531], [9.577, 2.243, 8.445], [3.565, 4.626, 3.055], [6.5, 1.525, 0.807], [8.335, 3.338, 0.102], [5.74, 4.548, 0.17], [3.987, 3.111, 5.677], [3.002, 6.217, 0.602], [1.44, 3.023, 6.497], [7.488, 4.473, 7.995], [9.619, 0.284, 0.792]], "O": [[5.984, 5.041, 6.922], [3.786, 6.552, 6.786], [9.985, 4.237, 2.587], [5.093, 3.988, 4.36], [7.862, 2.042, 4.425], [1.414, 9.677, 8.01], [8.816, 5.314, 0.306], [6.755, 6.098, 3.644], [3.492, 8.071, 1.247], [1.971, 2.144, 0.087], [8.602, 1.263, 9.918], [4.424, 4.865, 9.134], [6.42, 8.308, 9.333], [2.643, 2.922, 2.431], [3.986, 6.375, 3.903], [8.55, 9.211, 0.11], [3.181, 3.634, 7.36], [3.21, 10.405, 0.18], [5.809, 0.068, 5.384], [6.344, 7.582, 6.416], [1.657, 8.252, 3.197], [10.164, 10.088, 5.117], [8.754, 8.563, 8.201], [4.934, 8.629, 3.848], [0.693, 1.613, 7.746], [1.157, 6.979, 8.024], [4.438, 9.317, 8.05], [1.803, 5.249, 2.076], [5.855, 9.151, 1.553], [2.077, 4.056, 4.707], [0.681, 10.041, 10.524], [0.746, 4.579, 7.601], [7.822, 0.519, 2.125], [10.449, 1.721, 2.033], [5.895, 0.259, 9.974], [1.855, 5.071, 10.062], [10.101, 9.638, 2.457], [2.77, 1.491, 5.66], [9.223, 7.641, 5.694], [0.106, 2.019, 4.808], [2.833, 9.418, 5.853], [2.446, 0.333, 2.684], [4.656, 5.546, 1.472], [1.085, 6.892, 5.147], [3.736, 7.286, 9.365], [10.218, 3.396, 10.101], [7.159, 3.688, 1.689], [7.727, 0.097, 7.205], [7.345, 7.109, 1.394], [9.846, 4.928, 5.223], [5.324, 2.117, 6.844], [5.286, 1.396, 2.551], [7.827, 9.315, 4.049], [4.759, 2.662, 0.209], [10.264, 7.22, 10.276], [6.718, 5.863, 9.425], [6.748, 3.243, 9.382], [8.996, 5.839, 8.195], [3.555, 1.202, 8.41], [8.417, 2.975, 7.091], [9.682, 6.787, 3.038]]}}, "run_times": ["melt and quench on the learned potential PET-MAD-S 1.6 (with VASP's single points, to correct its pressure), 6 runs (98 to 101 atoms): 4,007 to 8,327 s each on 4 vCPUs (AMD EPYC, Intel Xeon).", "r²SCAN+rVV10 relaxation in VASP, 6 runs (98 to 101 atoms): 241 to 572 s each on 16 vCPUs (AMD EPYC, Intel Xeon).", "r²SCAN response to a field in VASP, 4 runs (98 to 101 atoms): 977 to 1,657 s each on 16 vCPUs (AMD EPYC).", "r²SCAN+rVV10 force constants in VASP, 4 runs (98 to 101 atoms): 519 to 1,097 s each on 16 vCPUs (AMD EPYC, Intel Xeon).", "r²SCAN+rVV10 elastic constants in VASP, 6 runs (98 to 101 atoms): 598 to 2,089 s each on 16 vCPUs (AMD EPYC, Intel Xeon).", "HSE06 levels in VASP, 4 runs (98 to 101 atoms): 117 to 232 s each on 16 vCPUs (AMD EPYC, Intel Xeon).", "r²SCAN optical spectrum in VASP, 4 runs (98 to 101 atoms): 439 to 1,032 s each on 16 vCPUs (AMD EPYC)."]}